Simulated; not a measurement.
{"formula": "Cu2CoCl5", "space_group": "Cm", "property": "relaxed structure and formation energy", "method": {"name": "r²SCAN+U+rVV10 (U = 2.3 eV on Co)", "program": "dft", "known_error": "On oxides and halides with a U in our tests, it missed measured formation enthalpies by 0.03 eV per atom and volumes by 2% on average. Its competing phases and elements may have used any of our builds. Put on one zero, their energies agreed within 0.13 meV per atom in nine of ten, but about one magnetic run in fifty ended in another state."}, "notes": ["A learned potential took the relaxation's first steps, and DFT finished it. No distortion of lower symmetry was looked for, except any that an order of spins or orbitals brings, so the crystal may be unstable against one.", "The hull is built from a list of measured and predicted phases of these elements, in the same method. Most of those were relaxed by a learned potential and then loosely by DFT, which in a few left the potential's cell as it was.", "The energies of the metals with a U, and of O₂, F₂ and Cl₂, each have a shift that is fitted to measured formation enthalpies.", "A label such as Cl1 counts that element's sites, in the structure's order.", "The formation energy is relative to fcc Cu, Co's fitted energy and Cl₂'s fitted energy.", "Our list of phases has no other structure of this formula, so none was compared.", "r²SCAN binds monovalent Cu in halides too weakly against divalent Cu and the metal, by 0.3 to 0.5 eV for each Cu atom in our tests against measurement. So it makes the real CuCl, CuBr and CuI unstable, and halides with less Cu too stable.", "r²SCAN+U+rVV10 can choose the wrong magnetic order, or give one to a crystal that really has none."], "caution": "Some of these results are doubtful; see the notes after them.", "values": {"formation_energy_eV_per_atom": -0.727, "energy_above_hull_meV_per_atom": 97, "band_gap_eV": 0.0, "states_at_fermi_level_per_eV_per_atom": 0.03, "unenhanced_sommerfeld_coefficient_mJ_per_K2_per_mol_of_atoms": 0.07, "density_g_per_cm3": 3.49, "volume_Å3_per_atom": 21.63, "magnetic_order": "antiferromagnetic", "kind_of_order_is_decided_in_this_method": false, "net_moment_μB_per_formula_unit": 0.0, "dimensions_of_bonding": 3, "is_polar": true, "nearest_neighbours_Å": {"Cu–Cl": 2.27, "Co–Cl": 2.31}, "neighbours": {"Cu": "5 Cl at 2.27 to 2.56 Å [distorted CuCl₅ square pyramid]", "Co": "5 Cl (3 at 2.31, 1 at 2.36 and 1 at 2.53 Å) [CoCl₅ square pyramid]", "Cl1": "1 Co at 2.31 Å and 2 Cu at 2.56 Å", "Cl2": "2 Cu at 2.27 Å (136° apart) and 1 Co at 2.53 Å", "Cl3": "2 Cu at 2.33 Å and 1 Co at 2.36 Å", "Cl4": "1 Co at 2.31 Å and 2 Cu at 2.46 and 2.48 Å"}, "shortest_distances_of_other_pairs_Å": {"Cu–Co": 3.21, "Cu–Cu": 3.5}, "lowest_mixture_of_other_formulas": [{"formula": "Cu3Cl4", "space_group": "I-42m", "share_of_atoms": 0.438, "formation_energy_eV_per_atom": -0.661, "structure_is_from": "OQMD"}, {"formula": "CoCl2", "space_group": "R-3m", "share_of_atoms": 0.375, "formation_energy_eV_per_atom": -1.06, "structure_is_from": "the Materials Project"}, {"formula": "CuCl2", "space_group": "C2/m", "share_of_atoms": 0.188, "formation_energy_eV_per_atom": -0.73, "structure_is_from": "the Materials Project"}], "energy_above_that_mixture_meV_per_atom": 97}, "structure": {"cell": {"a": 9.731, "b": 7.701, "c": 5.673, "beta": 125.51}, "sites": [["Cu", "4b", 0, 0.227, 0], ["Co", "2a", 0.1977, 0, 0.5832], ["Cl", "2a", 0.1832, 0, 0.9763], ["Cl", "2a", 0.5164, 0, 0.8671], ["Cl", "2a", 0.9172, 0, 0.1637], ["Cl", "4b", 0.2321, 0.2879, 0.5136]], "relaxed_in": "r²SCAN+U+rVV10 (U = 2.3 eV on Co)", "before_relaxation": {"source": "a calculated one from the Alexandria database", "space_group": "Cm", "cell": {"a": 12.083, "b": 7.033, "c": 5.996, "beta": 111.01}, "sites": [["Cu", "4b", 0, 0.2419, 0], ["Co", "2a", 0.0606, 0, 0.3968], ["Cl", "2a", 0.057, 0, 0.7659], ["Cl", "2a", 0.4243, 0, 0.7892], ["Cl", "2a", 0.88, 0, 0.0964], ["Cl", "4b", 0.153, 0.2597, 0.3501]]}}, "notes_on_the_results": {"notes": ["The states at the Fermi level are averaged over about 0.1 eV. Its bands overlap so little that this average may be what gives it most of them, so they and the Sommerfeld coefficient are only rough.", "The crystal's relaxation moved far from the starting structure.", "Through its 5 Cl, Cu shares edges with 1 Cu and 2 Co, and corners with 3 Cu (Cu–Cl–Cu 136 to 163°) and 1 Co. Through its 5 Cl, Co shares edges with 4 Cu, and corners with 2 Cu.", "The crystal's strongest bonds, judged by their lengths, formed layers before its relaxation, and now form a three-dimensional network. A bond that joins them, Cu–Cl, has shortened from 4.59 to 2.46 Å.", "The magnetic order is undecided, since the lowest states are too close to rank with confidence.", "Occupations of the d shells' natural orbitals, out of 1 for each spin, with U = 2.3 eV on Co: Co, majority 1.00 × 4, 0.99 and minority 0.99 × 2, 0.17, 0.10, 0.07.", "The electrons with a U may settle in several states, and this is the lowest that a search found in this cell.", "Any gap is under 0.05 eV, as the valence and conduction bands touch or nearly do. They are at most 0.02 eV apart.", "The crystal comes out as a metal with its U, which suits insulators: a U favours moments, and an order of charges or orbitals that would open a gap can be missed."]}, "run_times": {"relaxation_and_ground_state": ["The learned potential PET-OMat, first guess at the structure, which DFT may not use (8 atoms): 6 s on 4 vCPUs (AMD EPYC).", "r²SCAN+U+rVV10 single point, 13 runs: from 13 s (16 atoms, 16 k-points, spin-polarised, light settings) to 31 s (8 atoms, 48 k-points, spin-polarised) on 4 vCPUs (Intel Xeon), summing to 5.2 min.", "r²SCAN+U+rVV10 single point, 15 runs (spin-polarised): from 6 s (16 atoms, 60 k-points, light settings) to 91 s (16 atoms, 300 k-points) on 16 vCPUs, summing to 6.3 min.", "r²SCAN+U+rVV10 search for the lowest filling of the orbitals, 2 runs (spin-polarised, light settings): 45 s (16 atoms, 9 k-points) and 2.5 min (8 atoms, 12 k-points) on 4 vCPUs (Intel Xeon).", "r²SCAN+U+rVV10 relaxation, 2 runs (8 atoms, spin-polarised): 30 s (224 k-points, 4 steps) and 1.9 min (180 k-points, 16 steps) on 16 vCPUs (Intel Xeon).", "r²SCAN+U+rVV10 single point (8 atoms, 108 k-points, spin-polarised, light settings): 19 s on 16 vCPUs (AMD EPYC).", "r²SCAN+U+rVV10 single point with band energies, 2 runs (16 atoms, 300 k-points, spin-polarised): 86 s (bands at 11 k-points) and 2.4 min (bands at 181 k-points) on 16 vCPUs (Intel Xeon).", "Together these used 4.0 vCPU-hours."]}}